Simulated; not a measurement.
{"material": "amorphous Mg₅₄Ti₂₁Fe₁₈Ni₇", "nominal_atomic_percent": {"Fe": 18.0, "Mg": 54.0, "Ni": 7.0, "Ti": 21.0}, "how_its_cells_were_made": "The learned potential PET-OMat-S 1.0 cooled 6 melts of about 100 atoms (starting temperature 1500 to 1600 K) at 16 to 18 K/ps, with its pressure corrected to DFT's, to 45% of their starting temperature, and then to 300 K in a few ps. VASP, in r²SCAN at one k-point, with collinear spin from a ferromagnetic start, then relaxed each glass's atoms and volume at 0 K. So fast a quench leaves more disorder than a real glass has, and the composition may really crystallise or unmix.", "caution": "Some of these results are doubtful; see the notes after them.", "cell": "Number 1 of 6. One cell's values scatter about the glass's.", "atoms_in_the_cell": {"Fe": 18, "Mg": 54, "Ni": 7, "Ti": 21}, "structure": {"method": "A learned potential's quench, relaxed in r²SCAN by VASP.", "cubic_cell_side_angstrom": 12.257, "positions_angstrom": {"Fe": [[8.72, 4.92, 4.8], [1.7, 8.84, 1.9], [2.77, 4.22, 0.55], [1.6, 7.85, 11.1], [11.83, 1.74, 0.55], [10.26, 4.2, 3.1], [1.3, 3.52, 11.16], [4.73, 3.57, 11.68], [11.4, 0.41, 2.65], [11.69, 6.39, 1.1], [9.96, 9.89, 10.95], [0.22, 5.01, 3.51], [9.71, 9.41, 1.24], [11.92, 1.43, 6.27], [0.97, 11.65, 0.7], [1.37, 1.33, 2.29], [0.28, 10.58, 10.76], [0.95, 11.07, 6.3]], "Mg": [[10.69, 6.23, 7.84], [6.51, 9.59, 4.56], [1.48, 7.05, 8.54], [4.54, 7.44, 9.24], [3.09, 11.52, 2.51], [1.87, 9.31, 4.6], [7.43, 9.12, 11.85], [4.85, 0.25, 8.52], [7.58, 4.49, 2.31], [6.59, 0.39, 6.17], [9.24, 1.73, 4.66], [9.33, 9.98, 7.51], [5.02, 10.15, 10.33], [5.12, 0.73, 11.56], [2.05, 0.99, 7.56], [9.62, 9.05, 4.16], [4.04, 8.12, 6.27], [10.76, 2.63, 8.44], [6.84, 7.57, 1.99], [4.36, 7.72, 12.26], [7.66, 11.66, 9.7], [8.38, 7.33, 6.19], [11.72, 8.74, 6.31], [3.49, 5.32, 7.18], [6.6, 2.65, 9.52], [3.95, 1.5, 4.51], [0.22, 1.19, 10.29], [4.87, 2.39, 1.9], [6.59, 0.14, 3.16], [0.92, 4.08, 8.52], [8.21, 3.44, 7.03], [9.75, 4.48, 0.34], [1.73, 3.32, 5.67], [5.91, 6.09, 4.68], [9.51, 6.7, 2.58], [3.81, 11.13, 5.89], [9.27, 0.55, 7.41], [7.24, 2.7, 0.1], [2.6, 12.1, 10.31], [4.73, 5.33, 1.91], [5.39, 10.5, 1.1], [4.8, 2.89, 7.1], [2.76, 6.27, 4.02], [4.2, 8.55, 2.93], [8.21, 7.88, 9.27], [9.62, 7.23, 11.72], [2.25, 9.88, 8.56], [7.93, 11.96, 0.38], [6.26, 9.74, 7.57], [6.49, 5.67, 7.82], [6.53, 5.75, 11.28], [6.46, 3.07, 4.54], [9.04, 4.67, 9.81], [0.72, 6.14, 5.93]], "Ni": [[8.54, 11.26, 5.15], [10.24, 11.98, 9.89], [4.11, 4.1, 4.59], [4.79, 4.66, 9.46], [10.58, 6.47, 4.97], [11.28, 3.5, 10.8], [7.63, 10.0, 2.28]], "Ti": [[2.36, 3.62, 2.87], [2.36, 1.75, 0.29], [9.67, 1.97, 1.73], [10.83, 11.67, 0.3], [12.17, 10.45, 2.71], [11.91, 2.49, 3.68], [9.36, 11.52, 2.87], [11.55, 8.72, 9.55], [2.54, 9.97, 12.11], [2.91, 5.46, 10.73], [12.19, 5.9, 10.95], [11.02, 11.63, 5.24], [0.18, 4.03, 1.18], [3.32, 2.7, 9.88], [10.89, 4.02, 5.7], [1.28, 0.37, 4.61], [9.69, 1.73, 11.08], [1.86, 6.46, 1.09], [11.87, 11.48, 8.17], [12.01, 8.82, 0.28], [12.2, 7.51, 3.28]]}}, "density": {"method": "The volume that VASP's r²SCAN gave after the learned potential's quench.", "known_error": "Against 31 measured amorphous metals it was 3% high on average, and its root-mean-square error in a change was 9%.", "g_per_cm3": 3.37}, "notes_on_the_results": {"caution": ["Some or all of this alloy's cells have partly unmixed, into domains about as wide as a cell. So the values can depend on the cell's size, and needn't be a uniform glass's."]}}